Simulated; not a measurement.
{"title": "PH₃(g) + CH₃* → PH₂* + CH₄(g), at a surface Al atom on AlSb(110)", "sort": "exchange with a surface group", "process": "epitaxy on AlSb from the vapour, or its doping, pretreatment or contamination", "equation": "PH₃(g) + CH₃* → PH₂* + CH₄(g)", "surface": "AlSb(110): unreconstructed, and the face of cleavage rather than the usual one of growth. It is clean but for the reacting site. The site is two bonded surface atoms (Al and Sb), of which the first bears CH₃ and the second H. The step takes place at the first of those two atoms. In the equation, * marks a group on the surface.", "molecules": ["phosphine"], "series": [{"series": "exchange with a surface group, as the crystal changes (reaction: PH₃(g) + CH₃* → PH₂* + CH₄(g); face: (110); cover of the other sites: none; other atom's group: H)", "what_changes": "the crystal", "here": "AlSb, at a surface Al atom"}, {"series": "exchange with a surface group, as the reaction changes (crystal: AlSb; face: (110); cover of the other sites: none; other atom's group: H; at a surface Al atom)", "what_changes": "the reaction", "here": "PH₃(g) + CH₃* → PH₂* + CH₄(g)"}], "method": {"slab": "The slab has 5 atomic layers, and was built at the bulk's r²SCAN+rVV10 lattice constants. Its lowest layer is held, as is the underside's ending of H. The top's reconstruction and cover were chosen, and weren't tested against others. For this record DFT relaxed all but the 24 held atoms of the slab's 77 (Al₃₀Sb₃₀CH₁₆), in a periodic cell of 13.06 by 12.32 Å at 90° (1.61 nm²) that is 27.5 Å high.", "dft": "Plane-wave PAW DFT in our DFT code, with a cutoff of 510 eV (around which the plane waves fade out), a 2×2 mesh of k-points shifted from Γ by 0.5 and 0.5 of a step, Gaussian smearing of 0.02 eV and a dipole correction. Each gas is one molecule in a box, at the same cutoff. Structures were converged on r²SCAN+rVV10's own forces, to 0.03 eV/Å unless a doubt says otherwise, by our optimiser, in which a learned potential only chooses the next point. Each energy is then a single point with a search for lower electronic states, magnetic ones included. The values in HSE06-D3(BJ), rev-vdW-DF2, RPBE and ωB97M-V are such single points on r²SCAN+rVV10's structures, and not those methods' own minima or saddles. RPBE has no dispersion term, so can put a state that dispersion binds, as it does a large adsorbed molecule, far too high.", "search": "Paths were searched with the potential PET-MAD (PET-MAD-S 1.6, learned from r²SCAN without spin), with D3(BJ) added. From 1 choice of reacting atoms it relaxed 112 poses with the bonds half made, tried to climb from 16 of them to saddles, and drove the bonds from 10 other starts, and found 10 paths, repeats included. 3 of the lowest paths were then tried in DFT. The record gives one that runs downhill from the gas if there is one, and otherwise the lowest, preferring those without side reactions. Each saddle has a negative curvature in DFT, and was followed down on both sides. A lower path, or another reaction altogether, may exist. Any barrier between the gas and the path's start wasn't searched for in DFT.", "zero_point_terms": "They are harmonic, from the vibrations of 13 atoms at and around the reacting bonds, with all the others held. Each is for r²SCAN+rVV10's own states, and needn't suit a method whose value is between others.", "warnings": "The optimiser's points go through the program's interface for dynamics, which can warn of a trajectory's energy whenever the search jumps to an unrelated structure. A real change of electronic state at a given structure shows against its single point, and is then listed as a doubt."}, "known_errors": ["This sort of step hasn't been checked against measurements. Where 17 of our saddles' energies from the gas were set against experiments, mostly for small molecules on silicon and metals, r²SCAN+rVV10 was off by 0.38 eV on average (70% of their mean size), and too low in 16. On the same structures the error was 0.30 eV (55%) in rev-vdW-DF2, 0.28 eV (51%) in RPBE.", "In 94 random steps of this kind, a second search with two to four times the tries found a path more than 0.1 eV lower, or one with no barrier, in 6, where barriers averaged 1.0 eV. Six slower ones hadn't ended, and neither search can find a mechanism that wasn't among its routes.", "On our structures, mostly of non-metals, VASP's single points repeated 133 of r²SCAN+rVV10's barriers to 0.008 eV on average (1% of their mean size), and 159 reaction energies to 0.012 eV (1%). A finer k-mesh moved such values by under 0.01 eV on average (under 1%), and by 0.17 eV at most.", "Energies are electronic ones, extrapolated to no smearing, with no zero-point, thermal or entropy terms and no spin–orbit coupling. They hold for this slab and coverage, and the slab's size wasn't varied for this case."], "doubts": ["Some of these results are doubtful; see the notes after them."], "reacting_bonds": {"site_and_mechanism": "the molecule's H atom bonds to the surface group's C atom, and the rest of the molecule stays on the surface", "bonds_to_form": ["H79–C74"], "bonds_to_break": ["P78–H79", "Al8–C74"], "pairs_that_the_search_drew_together": ["P78–Al8"]}, "outcome": "One saddle was found on the path.", "values": [{"quantity": "barrier", "definition": "The energy of the saddle less that of the adsorbed complex. The path itself starts 0.06 eV above the latter, and no barrier between those two was calculated.", "eV": {"r²SCAN+rVV10": 1.25, "HSE06-D3(BJ)": 1.31, "rev-vdW-DF2": 1.21, "RPBE": 1.3, "ωB97M-V": 1.51}, "agreement": "The slab's 4 methods with dispersion span 0.30 eV, or 24% of r²SCAN+rVV10's value.", "zero_point_term_to_add_eV": {"r²SCAN+rVV10": -0.08}}, {"quantity": "saddle's energy from the gas", "definition": "The energy of the saddle less that of the reactants apart. It's negative where the saddle lies below the gas's level.", "eV": {"r²SCAN+rVV10": 0.18, "HSE06-D3(BJ)": 0.06, "rev-vdW-DF2": 0.29, "RPBE": 0.83, "ωB97M-V": 0.45}, "agreement": "The slab's 4 methods with dispersion agree on the sign, and span 0.39 eV, or 217% of r²SCAN+rVV10's value. RPBE, without dispersion, has the same sign as r²SCAN+rVV10.", "zero_point_term_to_add_eV": {"r²SCAN+rVV10": 0.0}}, {"quantity": "reverse barrier", "definition": "The energy of the saddle less that of the path's end.", "eV": {"r²SCAN+rVV10": 0.77, "HSE06-D3(BJ)": 0.81, "rev-vdW-DF2": 0.85, "RPBE": 1.01, "ωB97M-V": 1.03}, "agreement": "The slab's 4 methods with dispersion span 0.26 eV, or 34% of r²SCAN+rVV10's value.", "zero_point_term_to_add_eV": {"r²SCAN+rVV10": -0.09}}, {"quantity": "adsorption energy", "definition": "The energy of the adsorbed complex less that of the reactants apart. It's negative where the gas binds, before it reacts. Only places near the reacting sites were searched.", "eV": {"r²SCAN+rVV10": -1.08, "HSE06-D3(BJ)": -1.25, "rev-vdW-DF2": -0.92, "RPBE": -0.47, "ωB97M-V": -1.06}, "agreement": "The slab's 4 methods with dispersion agree on the sign, and span 0.33 eV, or 31% of r²SCAN+rVV10's value. RPBE, without dispersion, has the same sign as r²SCAN+rVV10.", "zero_point_term_to_add_eV": {"r²SCAN+rVV10": 0.07}}, {"quantity": "reaction energy", "definition": "The energy of the products apart less that of the reactants apart. It's negative where the step releases energy. The surface after was relaxed from this path's end, and may not be in its lowest form.", "eV": {"r²SCAN+rVV10": -0.37, "HSE06-D3(BJ)": -0.45, "rev-vdW-DF2": -0.38, "RPBE": -0.33, "ωB97M-V": -0.27}, "agreement": "The slab's 4 methods with dispersion agree on the sign, and span 0.18 eV, or 49% of r²SCAN+rVV10's value. RPBE, without dispersion, has the same sign as r²SCAN+rVV10.", "zero_point_term_to_add_eV": {"r²SCAN+rVV10": 0.07}}, {"quantity": "reaction energy to the lowest product found", "definition": "The same equation's energy, to the lowest product of a separate search over sites and conformers, which a learned potential proposed and DFT relaxed. No path to that product was calculated. This case's series take this value. In it Al7 is bonded to P78, Sb6, Sb19 and Sb4; Al8 is bonded to Sb5, Sb20 and Sb4; P78 is bonded to H80, H81 and Al7.", "eV": {"r²SCAN+rVV10": -0.64, "HSE06-D3(BJ)": -0.74, "rev-vdW-DF2": -0.63, "RPBE": -0.6, "ωB97M-V": -0.57}, "agreement": "The slab's 4 methods with dispersion agree on the sign, and span 0.17 eV, or 27% of r²SCAN+rVV10's value. RPBE, without dispersion, has the same sign as r²SCAN+rVV10."}, {"quantity": "reaction energy before anything leaves", "definition": "The energy of the path's end less that of the reactants apart.", "eV": {"r²SCAN+rVV10": -0.6, "HSE06-D3(BJ)": -0.75, "rev-vdW-DF2": -0.56, "RPBE": -0.18, "ωB97M-V": -0.58}, "agreement": "The slab's 4 methods with dispersion agree on the sign, and span 0.19 eV, or 32% of r²SCAN+rVV10's value. RPBE, without dispersion, has the same sign as r²SCAN+rVV10.", "zero_point_term_to_add_eV": {"r²SCAN+rVV10": 0.09}}, {"quantity": "desorption energy of what leaves", "definition": "The energy of the products apart less that of the path's end. It includes the surface's relaxation afterwards, and no barrier to it was searched for.", "eV": {"r²SCAN+rVV10": 0.23, "HSE06-D3(BJ)": 0.3, "rev-vdW-DF2": 0.18, "RPBE": -0.15, "ωB97M-V": 0.31}, "agreement": "The slab's 4 methods with dispersion agree on the sign, and span 0.13 eV, or 57% of r²SCAN+rVV10's value. RPBE, without dispersion, has the opposite sign to r²SCAN+rVV10.", "zero_point_term_to_add_eV": {"r²SCAN+rVV10": -0.03}}], "rate_constants": {"about": "log₁₀ of rates in s⁻¹ over one saddle at one site, by harmonic transition-state theory. Each takes its method's energies, and r²SCAN+rVV10's quantum vibrations of the atoms that the zero-point terms cover, with those under 50 cm⁻¹ raised to that. The spread is that of the methods with dispersion. It isn't the whole error, since tunnelling, other paths, anharmonic motion and the other atoms' entropy are left out. None is given where a barrier is too low for the theory, or from a molecule that the method binds by under 3kT. They haven't been checked against measurements, and aren't rates of growth or etching.", "tables": [{"of": "From the gas over the saddle. It's for a free site and an ideal gas at 1 Torr, and holds while adsorbed molecules mostly desorb again. None is given where they would mostly fill the site.", "rates": [{"celsius": 400, "log10_per_second": {"r²SCAN+rVV10": 0.1, "HSE06-D3(BJ)": 0.9, "rev-vdW-DF2": -0.8, "RPBE": -4.8, "ωB97M-V": -2.0}, "spread_in_decades": 2.9}, {"celsius": 550, "log10_per_second": {"r²SCAN+rVV10": 0.4, "HSE06-D3(BJ)": 1.1, "rev-vdW-DF2": -0.3, "RPBE": -3.6, "ωB97M-V": -1.3}, "spread_in_decades": 2.4}, {"celsius": 700, "log10_per_second": {"r²SCAN+rVV10": 0.6, "HSE06-D3(BJ)": 1.3, "rev-vdW-DF2": 0.1, "RPBE": -2.7, "ωB97M-V": -0.8}, "spread_in_decades": 2.1}]}, {"of": "From the adsorbed complex over the saddle. The molecule can desorb instead, so this doesn't rank gases by how readily they react.", "rates": [{"celsius": 400, "log10_per_second": {"r²SCAN+rVV10": 2.8, "HSE06-D3(BJ)": 2.4, "rev-vdW-DF2": 3.1, "RPBE": 2.4, "ωB97M-V": 0.9}, "spread_in_decades": 2.2}, {"celsius": 550, "log10_per_second": {"r²SCAN+rVV10": 4.4, "HSE06-D3(BJ)": 4.1, "rev-vdW-DF2": 4.7, "RPBE": 4.1, "ωB97M-V": 2.9}, "spread_in_decades": 1.8}, {"celsius": 700, "log10_per_second": {"r²SCAN+rVV10": 5.6, "HSE06-D3(BJ)": 5.3, "rev-vdW-DF2": 5.8, "RPBE": 5.3, "ωB97M-V": 4.2}, "spread_in_decades": 1.6}]}, {"of": "Backwards from the path's end over the saddle. The molecule can desorb instead, so this doesn't rank gases by how readily they react.", "rates": [{"celsius": 400, "log10_per_second": {"r²SCAN+rVV10": 5.0, "HSE06-D3(BJ)": 4.7, "rev-vdW-DF2": null, "RPBE": null, "ωB97M-V": 3.0}}, {"celsius": 550, "log10_per_second": {"r²SCAN+rVV10": null, "HSE06-D3(BJ)": 5.6, "rev-vdW-DF2": null, "RPBE": null, "ωB97M-V": 4.3}}, {"celsius": 700, "log10_per_second": {"r²SCAN+rVV10": null, "HSE06-D3(BJ)": 6.3, "rev-vdW-DF2": null, "RPBE": null, "ωB97M-V": 5.1}}]}]}, "states": {"about": "All of these are r²SCAN+rVV10's, unless a key names another method. An atom's number is its place in the cell, and a bonded neighbour is any atom within about 1.3 times the sum of the covalent radii, which at a saddle can be a mere contact. Energies count from the surface before the step, with any arriving gas far away. An imaginary wavenumber is from DFT's curvature along a direction that the optimiser's model gave, so its size is a lower limit. Stiff vibrations are the harmonic ones above 1300 cm⁻¹, of the atoms around the reacting bonds alone. A slab's gap and edges are those of the whole thin slab at its k-points, surface states and underside included, so they aren't the material's own. Those points omit Γ, so they can overstate even the slab's gap, and serve only to compare states. Where a molecule has no bound empty level, its LUMO is a state of its box. The dipole is the whole cell's, and is positive where its positive end is on top.", "in_order": [{"state": "the surface before the step", "is": "a minimum", "lengths_Å": {"Al8–C74": 1.96}, "stiff_vibrations_per_cm": [1437, 1438, 1943, 3009, 3083, 3090], "bonded_neighbours_Å": {"Al8": "C74 1.96, Sb5 2.68, Sb20 2.69, Sb4 2.77", "C74": "H75 1.09, H77 1.09, H76 1.09, Al8 1.96"}, "bader_charges_e": {"Al8": 2.02, "C74": -0.75}, "gap_eV": {"r²SCAN+rVV10": 1.49, "HSE06-D3(BJ)": 1.82}, "band_edges_from_the_vacuum_eV": {"r²SCAN+rVV10": {"highest_filled": -5.28, "lowest_empty": -3.79}, "HSE06-D3(BJ)": {"highest_filled": -5.45, "lowest_empty": -3.63}}, "dipole_e_Å": 0.18}, {"state": "the arriving gas", "is": "a molecule of PH₃", "lengths_Å": {"P78–H79": 1.42}, "stiff_vibrations_per_cm": [2395, 2403, 2405], "bonded_neighbours_Å": {"P78": "H79 1.42, H80 1.42, H81 1.42", "H79": "P78 1.42"}, "bader_charges_e": {"P78": 1.52, "H79": -0.51}, "homo_lumo_gap_eV": {"r²SCAN+rVV10": 6.77, "HSE06-D3(BJ)": 6.92}}, {"state": "the adsorbed complex", "is": "a minimum off the path, the lowest that was found with the gas whole, which may lie at another site", "energy_eV": -1.08, "lengths_Å": {"P78–H79": 1.41, "P78–Al7": 2.46, "H80–Sb10": 3.1}, "bonded_neighbours_Å": {"Al7": "P78 2.46, Sb6 2.64, Sb19 2.64, Sb4 2.69", "Sb10": "Al1 2.63, Al2 2.64, Al22 2.70", "P78": "H79 1.41, H81 1.41, H80 1.41, Al7 2.46", "H79": "P78 1.41", "H80": "P78 1.41"}, "bader_charges_e": {"Al7": 1.85, "Sb10": -1.63, "P78": 1.38, "H79": -0.49, "H80": -0.47, "sum over the atoms from the gas": -0.07}, "gap_eV": {"r²SCAN+rVV10": 1.54, "HSE06-D3(BJ)": 1.88}, "dipole_e_Å": 0.57, "other_bonds_since_the_reactants": "Al7–P78 formed"}, {"state": "the path's start", "is": "a minimum", "energy_eV": -1.01, "lengths_Å": {"H79–C74": 3.21, "P78–H79": 1.41, "Al8–C74": 1.96, "P78–Al8": 4.5}, "other_bonds_since_the_reactants": "Al9–P78 formed"}, {"state": "the saddle", "is": "a saddle", "energy_eV": 0.18, "lengths_Å": {"H79–C74": 1.38, "P78–H79": 1.82, "Al8–C74": 2.13, "P78–Al8": 3.6}, "angles_deg": {"P78–H79–C74": 163, "Al8–C74–H79": 74}, "imaginary_wavenumber_per_cm": 1147, "bonded_neighbours_Å": {"Al8": "C74 2.13, Sb5 2.63, Sb20 2.67, Sb4 2.78", "C74": "H76 1.09, H77 1.09, H75 1.11, H79 1.38, Al8 2.13", "P78": "H80 1.41, H81 1.41, H79 1.82, Al9 2.38", "H79": "C74 1.38, P78 1.82"}, "bader_charges_e": {"Al8": 1.93, "C74": -0.66, "P78": 0.48, "H79": 0.21}, "gap_eV": {"r²SCAN+rVV10": 1.55, "HSE06-D3(BJ)": 1.88}, "dipole_e_Å": 0.46, "other_bonds_since_the_reactants": "Al9–P78 formed"}, {"state": "the path's end", "is": "a minimum", "energy_eV": -0.6, "lengths_Å": {"H79–C74": 1.09, "P78–H79": 3.12, "Al8–C74": 2.99, "P78–Al8": 4.86}, "bonded_neighbours_Å": {"Al8": "Sb5 2.58, Sb20 2.63, Sb4 2.70", "C74": "H76 1.09, H77 1.09, H79 1.09, H75 1.10", "P78": "H81 1.42, H80 1.42, Al9 2.36", "H79": "C74 1.09"}, "bader_charges_e": {"Al8": 1.7, "C74": -0.05, "P78": 0.3, "H79": 0.01}, "gap_eV": {"r²SCAN+rVV10": 1.51, "HSE06-D3(BJ)": 1.85}, "dipole_e_Å": 0.18, "other_bonds_since_the_reactants": "Al9–P78 formed"}, {"state": "the surface after the step", "is": "a minimum", "lengths_Å": {"P78–Al8": 4.9}, "stiff_vibrations_per_cm": [1959, 2354, 2369], "bonded_neighbours_Å": {"Al8": "Sb5 2.57, Sb20 2.62, Sb4 2.69", "P78": "H81 1.42, H80 1.42, Al9 2.36"}, "bader_charges_e": {"Al8": 1.66, "P78": 0.3}, "gap_eV": {"r²SCAN+rVV10": 1.48, "HSE06-D3(BJ)": 1.82}, "band_edges_from_the_vacuum_eV": {"r²SCAN+rVV10": {"highest_filled": -5.4, "lowest_empty": -3.92}, "HSE06-D3(BJ)": {"highest_filled": -5.58, "lowest_empty": -3.76}}, "dipole_e_Å": 0.05, "other_bonds_since_the_reactants": "Al9–P78 formed"}, {"state": "the leaving gas", "is": "a molecule of CH₄", "lengths_Å": {"H79–C74": 1.09}, "bonded_neighbours_Å": {"C74": "H77 1.09, H75 1.09, H79 1.09, H76 1.09", "H79": "C74 1.09"}, "bader_charges_e": {"C74": 0.02, "H79": -0.01}, "homo_lumo_gap_eV": {"r²SCAN+rVV10": 9.74, "HSE06-D3(BJ)": 10.18}}]}, "structures": {"about": "Positions in Å of the reacting groups and the atoms that hold them, with the vacuum along +z. The slab is periodic in its plane, so two bonded atoms may be printed a cell apart. The minima and saddles are r²SCAN+rVV10's.", "the path's start": "Sb4 2.23 4.65 15.95; Sb5 6.52 4.29 16.38; Al8 4.56 6.10 16.24; Al9 8.66 5.75 15.87; Sb20 4.37 7.57 13.99; C74 4.37 7.19 17.87; H75 3.39 7.66 17.92; H76 4.50 6.58 18.77; H77 5.11 8.00 17.90; P78 8.61 7.13 17.91; H79 7.48 7.94 18.13; H80 8.62 6.37 19.10; H81 9.64 8.06 18.18", "the saddle": "Sb4 2.26 4.69 15.96; Sb5 6.55 4.16 16.34; Al8 4.70 6.01 16.09; Al9 8.63 5.84 16.02; Sb20 4.40 7.60 13.97; C74 4.52 7.27 17.80; H75 3.50 7.30 17.37; H76 4.45 6.74 18.75; H77 4.71 8.33 17.97; P78 7.68 7.10 17.80; H79 5.88 7.15 17.57; H80 7.85 6.27 18.94; H81 8.30 8.27 18.28", "the path's end": "Sb4 2.17 4.65 15.91; Sb5 6.60 4.26 16.42; Al8 4.62 5.75 15.70; Al9 8.70 5.96 16.20; Sb20 4.39 7.66 13.91; C74 4.48 7.38 18.21; H75 3.67 7.35 17.48; H76 4.49 6.48 18.81; H77 4.30 8.25 18.84; P78 8.54 7.32 18.13; H79 5.45 7.52 17.72; H80 8.79 6.21 18.99; H81 9.90 7.73 18.12"}, "notes_on_the_results": {"doubts": ["In the adsorbed complex, from which the barrier counts, the gas is bonded to Al7 and not to the reacting site. By the saddle that hold has given way to Al9–P78, and the value includes that change.", "In its lowest product the fragment is on a neighbouring Al atom, and the group's own site is bare, so the reaction energy includes any difference between those sites."]}, "run_times": ["relaxations with the learned potential PET-MAD and D3(BJ) (77 atoms): 35 s on 8 vCPUs (AMD EPYC).", "search for the step's paths with the learned potential PET-MAD and D3(BJ), 2 runs (81 atoms): 722 to 1,439 s each on 16 vCPUs (AMD EPYC, Intel Xeon).", "r²SCAN+rVV10 relaxation in our DFT code, with the learned potential PET-MAD choosing the steps, 11 runs (76 to 81 atoms): 49 to 151 s each on 16 vCPUs (AMD EPYC, Intel Xeon).", "r²SCAN+rVV10 single point in our DFT code, with a search for lower electronic states, 14 runs (76 to 81 atoms): 99 to 335 s each on 16 vCPUs (AMD EPYC, Intel Xeon, Intel Xeon 6975P-C).", "r²SCAN+rVV10 relaxation of a molecule in our DFT code, with the learned potential PET-MAD choosing the steps, 3 runs (4 to 5 atoms): 12 to 31 s each on 8 vCPUs (AMD EPYC, Intel Xeon).", "r²SCAN+rVV10 single point of a molecule in our DFT code, with a search for lower electronic states, 2 runs (4 to 5 atoms): 16 to 26 s each on 8 vCPUs (AMD EPYC, AMD EPYC 9755).", "r²SCAN+rVV10 search for saddles and their ends in our DFT code, with the learned potential PET-MAD choosing the steps (81 atoms): 1,896 s on 16 vCPUs (Intel Xeon).", "rev-vdW-DF2 single point of a molecule in our DFT code, with a search for lower electronic states, 2 runs (4 to 5 atoms): 9 to 13 s each on 8 vCPUs (AMD EPYC).", "RPBE single point of a molecule in our DFT code, with a search for lower electronic states, 2 runs (4 to 5 atoms): 6 to 7 s each on 8 vCPUs (AMD EPYC, AMD EPYC 9755).", "HSE06-D3(BJ) single point of a molecule in our DFT code, with a search for lower electronic states, 2 runs (4 to 5 atoms): 10 to 16 s each on 8 vCPUs (AMD EPYC, AMD EPYC 9755).", "ωB97M-V single point of a molecule in our DFT code, with a search for lower electronic states, 2 runs (4 to 5 atoms): 29 to 61 s each on 8 vCPUs (AMD EPYC, AMD EPYC 9755).", "rev-vdW-DF2 single point in our DFT code, with a search for lower electronic states, 2 runs (76 to 77 atoms): 61 to 152 s each on 16 vCPUs (AMD EPYC, Intel Xeon).", "RPBE single point in our DFT code, with a search for lower electronic states, 2 runs (76 to 77 atoms): 53 to 72 s each on 16 vCPUs (AMD EPYC).", "HSE06-D3(BJ) single point in our DFT code, with a search for lower electronic states (77 atoms): 1,175 s on 16 vCPUs (Intel Xeon).", "ωB97M-V single point in our DFT code, with a search for lower electronic states (77 atoms): 2,662 s on 16 vCPUs (AMD EPYC).", "rev-vdW-DF2 single points on 4 structures in our DFT code, with a search for lower electronic states (81 atoms): 260 s on 16 vCPUs (AMD EPYC).", "RPBE single points on 4 structures in our DFT code, with a search for lower electronic states (81 atoms): 768 s on 16 vCPUs (Intel Xeon).", "HSE06-D3(BJ) single points on 4 structures in our DFT code, with a search for lower electronic states (81 atoms): 84 s on one H100.", "ωB97M-V single points on 4 structures in our DFT code, with a search for lower electronic states (81 atoms): 327 s on one H100.", "r²SCAN+rVV10 force constants by finite differences in our DFT code, 5 runs (76 to 81 atoms): 813 to 2,987 s each on 16 vCPUs (AMD EPYC, AMD EPYC 9755, Intel Xeon).", "r²SCAN+rVV10 force constants by finite differences in our DFT code, 2 runs (4 to 5 atoms): 36 to 125 s each on 8 vCPUs (AMD EPYC, AMD EPYC 9755).", "search for the lowest product with the learned potential PET-MAD and D3(BJ), 2 runs (81 atoms): 106 to 109 s each on 16 vCPUs (Intel Xeon).", "HSE06-D3(BJ) single point in our DFT code, with a search for lower electronic states (76 atoms): 35 s on one H100.", "ωB97M-V single point in our DFT code, with a search for lower electronic states (76 atoms): 77 s on one H100."]}